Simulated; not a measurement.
{"formula": "Rb2AgSn3S8", "space_group": "R3m", "property": "band gap", "method": {"name": "HSE06, without phonons or spin–orbit coupling", "program": "dft", "known_error": "In our tests HSE06 left no gap in two magnets that are measured to have one of about 1 eV or more."}, "notes": ["The calculation keeps the crystal's symmetry, so it could miss a gap that needs orbitals or charges to order, or atoms to pair.", "The remaining notes are on the crystal's structure and ground state.", "r²SCAN+rVV10 can give a metal moments that are too large, or that the real one lacks, and can choose the wrong order."], "caution": "The crystal's structure or ground state is in some doubt; see the notes after the results.", "values": {"band_gap_eV": 0.0, "sizes_of_the_largest_moments_within_atomic_spheres_μB": {"Ag": 0.23, "S": 0.12}}, "structure": {"cell": {"a": 7.443, "c": 24.749}, "sites": [["Rb", "3a", 0, 0, 0], ["Rb", "3a", 0, 0, 0.35], ["Ag", "3a", 0, 0, 0.5021], ["Sn", "9b", 0.1643, 0.8357, 0.8329], ["S", "3a", 0, 0, 0.2239], ["S", "3a", 0, 0, 0.7714], ["S", "9b", 0.1612, 0.8388, 0.1092], ["S", "9b", 0.1718, 0.8282, 0.558]], "relaxed_in": "r²SCAN+rVV10", "starting_structure": "a calculated one from the Alexandria database"}, "ground_state": {"method": "r²SCAN+rVV10", "program": "dft", "energy_above_hull_meV_per_atom": 55, "band_gap_eV": 0.0, "band_gap_with_spin_orbit_eV": 0.0, "magnetic_order": "antiferromagnetic", "kind_of_order_is_decided_in_this_method": false}, "notes_on_the_results": {"notes": ["The remaining notes are on the crystal's structure and ground state.", "The magnetic order is undecided, since the lowest states are too close to rank with confidence. The spins lie 7.4 Å or more apart and hardly couple, so they would be paramagnetic at all but the lowest temperatures.", "The Ag ions lie on a symmetry axis and, by a rough count from the net moment, may have their d level partly filled. Uniform strains that split it led to no clearly lower state, but no run started from a Jahn–Teller distortion that alternates from ion to ion. So r²SCAN+rVV10 could have missed a gap that needs such a distortion, or an order of the orbitals or charges.", "The ground state's Fermi level lies about 0.3 eV below a gap of about 0.6 eV, with 2 holes between them for every 28 atoms."]}, "run_times": {"this_property": ["HSE06 single point with band energies (28 atoms, 25 k-points, bands at 6 k-points, spin-polarised): 3.3 min on 32 vCPUs (Intel Xeon).", "PBEsol+U single point (28 atoms, 4 k-points, spin-polarised): 14 s on 4 vCPUs (Intel Xeon).", "HSE06 single point (28 atoms, 25 k-points, spin-polarised): 89 s on 32 vCPUs (Intel Xeon).", "Together these used 2.5 vCPU-hours."]}}